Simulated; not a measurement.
{"formula": "Pd5SbTe", "space_group": "P4/mmm", "property": "relaxed structure and formation energy", "method": {"name": "r²SCAN", "program": "our DFT code", "known_error": "On compounds other than oxides and halides in our tests, it missed measured formation enthalpies by 0.06 eV per atom and volumes by 1.6% on average. Its competing phases and elements may have used any of our builds. Put on one zero, their energies agreed within 0.13 meV per atom in nine of ten, but about one magnetic run in fifty ended in another state."}, "notes": ["The values with spin–orbit coupling rest on a further run, with no atom moved. All the others leave it out. In our tests on six compounds, our DFT code and VASP differed by 0.01 eV per atom on average in the coupling's effect on the formation energy.", "The hull is built from a list of measured and predicted phases of these elements, in the same method. Most of those were relaxed by a learned potential and then loosely by DFT, which in a few left the potential's cell as it was.", "In our tests the cohesive energies of 22 transition metals missed by 0.4 eV per atom on average, and a compound carries its elements' errors in proportion.", "The states at the Fermi level are averaged over about 0.1 eV.", "A label such as Pd1 counts that element's sites, in the structure's order.", "The formation energy is relative to fcc Pd (ferromagnetic in r²SCAN, unlike the real metal; the moments lower that metal by about 10 meV per Pd atom), rhombohedral Sb and trigonal Te.", "Our list of phases has no other structure of this formula, so none was compared."], "values": {"formation_energy_eV_per_atom": -0.327, "energy_above_hull_meV_per_atom": 66, "cohesive_energy_eV_per_atom": 3.94, "band_gap_eV": 0.0, "states_at_fermi_level_per_eV_per_atom": 0.57, "unenhanced_sommerfeld_coefficient_mJ_per_K2_per_mol_of_atoms": 1.34, "density_g_per_cm3": 10.38, "volume_Å3_per_atom": 17.86, "magnetic_order": "none", "formation_energy_with_spin_orbit_eV_per_atom": -0.315, "band_gap_with_spin_orbit_eV": 0.0, "states_at_fermi_level_with_spin_orbit_per_eV_per_atom": 0.57, "dimensions_of_bonding": 3, "is_polar": false, "nearest_neighbours_Å": {"Pd–Te": 2.69, "Pd–Pd": 2.8, "Pd–Sb": 2.8}, "neighbours": {"Pd1": "8 Pd at 2.80 Å and 4 Sb at 3.00 Å [cuboctahedron]", "Pd2": "2 Te at 2.69 Å, 7 Pd (2 at 2.80, 4 at 3.00 and 1 at 3.30 Å) and 2 Sb at 2.80 Å", "Sb": "12 Pd (8 at 2.80 and 4 at 3.00 Å) [cuboctahedron]", "Te": "8 Pd at 2.69 Å [TePd₈ cube]"}, "lowest_mixture_of_other_formulas": [{"formula": "Pd20Sb7", "space_group": "R-3", "share_of_atoms": 0.386, "formation_energy_eV_per_atom": -0.439, "structure_is_from": "the Materials Project"}, {"formula": "Pd3Te2", "space_group": "R32", "share_of_atoms": 0.357, "formation_energy_eV_per_atom": -0.398, "structure_is_from": "OQMD"}, {"formula": "Pd5Sb", "space_group": "C2/m", "share_of_atoms": 0.257, "formation_energy_eV_per_atom": -0.315, "structure_is_by_analogy": true}], "energy_above_that_mixture_meV_per_atom": 66}, "structure": {"cell": {"a": 4.246, "c": 6.937}, "sites": [["Pd", "1a", 0, 0, 0], ["Pd", "4i", 0, 0.5, 0.2623], ["Sb", "1c", 0.5, 0.5, 0], ["Te", "1b", 0, 0, 0.5]], "relaxed_in": "r²SCAN", "before_relaxation": {"source": "a calculated one from the Alexandria database", "space_group": "P4/mmm", "cell": {"a": 4.25, "c": 7.085}, "sites": [["Pd", "1a", 0, 0, 0], ["Pd", "4i", 0, 0.5, 0.2636], ["Sb", "1c", 0.5, 0.5, 0], ["Te", "1b", 0, 0, 0.5]]}}, "notes_on_the_results": {"notes": ["DFT reaches this structure both by itself and after a learned potential has taken the relaxation's first steps. No distortion of lower symmetry was looked for, except any that an order of spins or orbitals brings, so the crystal may be unstable against one.", "No lower state came from starting with parallel spins."]}, "run_times": {"relaxation_and_ground_state": ["The learned potential PET-MAD, first guess at the structure, which DFT may not use (7 atoms): 9 s on 4 vCPUs (AMD EPYC).", "Our DFT code, r²SCAN single point, 6 runs (7 atoms): from 7 s (256 k-points, light settings) to 12 s (640 k-points) on 4 vCPUs (AMD EPYC), summing to 60 s.", "Our DFT code, r²SCAN relaxation, 3 runs (7 atoms): from 10 s (294 k-points, 2 steps) to 21 s (294 k-points, 8 steps) on 4 vCPUs (AMD EPYC), summing to 42 s.", "Our DFT code, r²SCAN relaxation (7 atoms, 640 k-points, 5 steps): 10 s on 16 vCPUs (AMD EPYC).", "Our DFT code, r²SCAN single point with band energies (7 atoms, 384 k-points, bands at 179 k-points): 14 s on 4 vCPUs (AMD EPYC).", "Our DFT code, r²SCAN single point with density of states (7 atoms, 245 k-points, 1,960-point k-mesh for the density of states): 16 s on 4 vCPUs (AMD EPYC).", "Our DFT code, r²SCAN+SOC single point with density of states (7 atoms, 245 k-points, 1,960-point k-mesh for the density of states): 25 s on 16 vCPUs (AMD EPYC).", "Together these used 19 vCPU-minutes."]}}